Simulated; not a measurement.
{"formula": "CsGeBr3", "space_group": "R3m", "property": "phonon spectrum", "method": {"name": "harmonic phonons by finite displacements in r²SCAN+rVV10", "program": "The DFT code for the forces and phonopy 4.13 for the interpolation, with our own scripts for the force constants and sums", "known_error": "In our tests of r²SCAN on insulators without moments, the highest optical frequency at Γ, without any longitudinal shift, was typically 1.3% from the measured one (91 crystals) and the entropy at 298 K 1.2% (62), with nine in ten within about 6 and 4%, but one soft polar mode was 30% too low."}, "notes": ["The force constants are from frozen waves at 8 distinct wavevectors, on a superlattice that is at least 19 Å across.", "The LO–TO splitting is from Born charges and ε∞ found by perturbation theory with r²SCAN.", "The optical frequencies at Γ are without the shift of the longitudinal modes.", "The sums over the modes are given whether or not the crystal survives to each temperature, and leave out anharmonicity and thermal expansion.", "An instability between the calculated wavevectors could be missed, as could a weak one to a uniform strain.", "The Debye temperature is that of a Debye spectrum with the same mean frequency, and can lie far from the usual one, which rests on the sound waves.", "The dispersion's lines are in the reciprocal axes of the conventional cell, and run from Γ up to the wave that doubles the primitive cell. A point with * is interpolated, which is least sure for the lowest branches, and can make a real mode imaginary. At ζ = 0 the longitudinal modes have their shift for that direction.", "Wavevectors q are in the reciprocal axes of the conventional cell.", "The remaining notes are on the crystal's structure and ground state.", "The gap of a halide in r²SCAN+rVV10 is typically 25 to 35% too narrow, by our tests."], "values": {"has_imaginary_modes": false, "highest_frequency_cm-1": 213, "optical_frequencies_at_gamma_cm-1": [38, 44, 44, 51, 56, 56, 78, 78, 90, 131, 131, 160], "highest_longitudinal_frequency_at_gamma_cm-1": 210, "frequencies_at_zone_boundary_cm-1": {"q = (0, 0, 3/2)": [13, 13, 25, 36, 40, 40, 77, 81, 81, 104, 104, 123, 197, 197, 208], "q = (0, 1/2, 1)": [18, 34, 38, 40, 43, 50, 52, 70, 75, 83, 104, 119, 142, 196, 207], "q = (1/2, 0, 1/2)": [30, 31, 34, 37, 48, 50, 50, 62, 67, 77, 82, 114, 133, 148, 207]}, "dispersion_cm-1": {"(ζ, 0, 0)": {"ζ = 0": [0, 0, 0, 38, 44, 49, 51, 56, 56, 77, 78, 90, 131, 160, 200], "ζ = 3/8*": [25, 25, 38, 43, 44, 48, 48, 62, 64, 78, 86, 99, 147, 169, 206], "ζ = 3/4": [28, 30, 37, 38, 41, 42, 64, 73, 76, 88, 95, 115, 174, 187, 209], "ζ = 9/8*": [23, 29, 35, 37, 41, 42, 67, 75, 77, 91, 100, 115, 179, 191, 211], "ζ = 3/2": [18, 34, 38, 40, 43, 50, 52, 70, 75, 83, 104, 119, 142, 196, 207]}, "(ζ, ζ, 0)": {"ζ = 0": [0, 0, 0, 38, 44, 49, 51, 56, 56, 77, 78, 90, 131, 160, 200], "ζ = 1/6*": [17, 22, 34, 40, 46, 49, 50, 60, 61, 79, 83, 95, 137, 169, 204], "ζ = 1/4": [26, 27, 38, 43, 45, 48, 50, 63, 66, 79, 90, 101, 139, 179, 207], "ζ = 1/3*": [27, 33, 37, 41, 43, 48, 53, 67, 72, 80, 98, 109, 141, 188, 208], "ζ = 1/2": [18, 34, 38, 40, 43, 50, 52, 70, 75, 83, 104, 119, 142, 196, 207]}, "(0, 0, ζ)": {"ζ = 0": [0, 0, 0, 44, 44, 46, 51, 56, 56, 77, 77, 90, 131, 131, 210], "ζ = 3/8*": [19, 19, 29, 46, 46, 48, 49, 58, 58, 80, 80, 96, 147, 147, 208], "ζ = 3/4*": [27, 27, 37, 41, 43, 43, 61, 69, 69, 89, 89, 106, 173, 173, 210], "ζ = 9/8*": [22, 22, 31, 36, 40, 40, 74, 78, 78, 99, 99, 116, 191, 191, 211], "ζ = 3/2": [13, 13, 25, 36, 40, 40, 77, 81, 81, 104, 104, 123, 197, 197, 208]}}, "density_of_states": {"bin_width_cm-1": 20, "percent_of_modes": [2, 22, 22, 16, 10, 7, 1, 5, 4, 4, 7]}, "mean_frequency_cm-1": 83, "mean_frequency_by_element_cm-1": {"Cs": 39, "Ge": 134, "Br": 80}, "debye_temperature_of_the_mean_frequency_K": 159, "widest_gap_cm-1": 8, "branch_groups": [{"branches": 12, "range_cm-1": [0, 123], "kinetic_energy_percent": {"Br": 64, "Cs": 25, "Ge": 11}}, {"branches": 3, "range_cm-1": [131, 213], "kinetic_energy_percent": {"Ge": 54, "Br": 45}}], "zero_point_energy_meV_per_atom": 15.4, "vibrational_free_energy_meV_per_atom": {"50 K": 12, "100 K": 1, "200 K": -37, "298 K": -86, "600 K": -283, "1000 K": -604}, "vibrational_entropy_J_per_K_mol_atoms": {"50 K": 14.4, "100 K": 27.7, "200 K": 43.6, "298 K": 53.3, "600 K": 70.6, "1000 K": 83.3}, "isochoric_heat_capacity_J_per_K_mol_atoms": {"50 K": 16.4, "100 K": 21.6, "200 K": 23.9, "298 K": 24.5, "600 K": 24.8, "1000 K": 24.9}, "isochoric_specific_heat_at_298_K_J_per_g_K": 0.275, "mean_on_site_force_constant_N_per_m": {"Cs": 13, "Ge": 90, "Br": 42}, "rms_displacement_along_one_axis_at_298_K_Å": {"Cs": 0.208, "Ge": 0.135, "Br": 0.2}, "rms_displacement_along_one_axis_at_0_K_Å": {"Cs": 0.059, "Ge": 0.049, "Br": 0.061}, "rms_displacement_by_axis_at_298_K_Å": {"Cs": {"c": 0.223, "perpendicular to c": 0.2}, "Ge": {"c": 0.133, "perpendicular to c": 0.136}, "Br": {"c": 0.207, "perpendicular to c": 0.197}}}, "measured": ["Measured: highest zone-centre phonon 160 cm⁻¹ (powder, unpolarised Raman)."], "structure": {"cell": {"a": 7.827, "c": 9.849}, "sites": [["Cs", "3a", 0, 0, 0], ["Ge", "3a", 0, 0, 0.4767], ["Br", "9b", 0.1606, 0.8394, 0.3423]], "relaxed_in": "r²SCAN+rVV10", "starting_structure": "a calculated one from the Materials Project"}, "ground_state": {"method": "r²SCAN+rVV10", "program": "dft", "energy_above_hull_meV_per_atom": 0, "magnetic_order": "none"}, "notes_on_the_results": {"notes": ["The zone's boundary is listed only where a wave doubles the cell. The softest mode there has 98% of its kinetic energy on Br. Br moves furthest."]}, "run_times": {"this_property": ["r²SCAN+rVV10 single point, 9 runs (5 atoms, 128 k-points): 11 to 17 s each on 4 vCPUs (AMD EPYC), summing to 2.2 min.", "r²SCAN+rVV10 single point, 56 runs: from 7 s (10 atoms, 64 k-points) to 15 s (20 atoms, 32 k-points) on 16 vCPUs (AMD EPYC), summing to 11 min.", "r²SCAN DFPT permittivity and Born charges with their ground state (5 atoms, 128 k-points, 686-point k-mesh for the density and further k-points of its own for the field's response): 62 s on 4 vCPUs (AMD EPYC).", "phonopy, phonon spectrum and thermal properties from given force constants (5 atoms): 1 s on 4 vCPUs (Intel Xeon).", "phonopy, phonon density of states from given force constants (5 atoms): 1 s on 4 vCPUs (Intel Xeon).", "phonopy, phonon dispersion from given force constants (5 atoms): 1 s on 4 vCPUs (Intel Xeon).", "Together these used 3.1 vCPU-hours."]}}